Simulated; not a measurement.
{"formula": "C14H18N4O2S2Si", "space_group": "C2", "property": "spin–orbit splittings at the band edges", "method": {"name": "r²SCAN with spin–orbit coupling", "program": "dft", "known_error": "In our tests on 11 semiconductors with no atom heavier than tellurium, r²SCAN's split-off energies were typically 5% under the measured ones (in Carrier and Wei, arXiv:cond-mat/0403409), while its gaps are usually too narrow, and its spin splittings have had only one test against measurement (Sakano et al., arXiv:1205.3005)."}, "notes": ["The bands, and so the gap, were made self-consistent with spin–orbit coupling, with no atom moved.", "Coordinates of k are in the reciprocal axes of the conventional cell.", "The remaining notes are on the crystal's structure and ground state.", "In a crystal of molecules, the gap in r²SCAN+rVV10 was typically 35 to 45% narrower than by G₀W₀ in our tests."], "values": {"r²SCAN_gap_without_the_coupling_eV": 2.74, "r²SCAN_gap_with_the_coupling_eV": 2.74, "valence_top_at": "near k = (0.92, 0.08, −0.5)", "conduction_bottom_at": "zone-boundary point k = (0.5, 0.5, −0.5)", "valence_spin_splitting_meV": 2, "valence_spin_splitting_coefficient_α_eV_Å": "under 0.05", "conduction_spin_splitting_meV": 0, "conduction_spin_splitting_coefficient_α_eV_Å": "under 0.05"}, "structure": {"cell": {"a": 13.348, "b": 8.528, "c": 8.763, "beta": 122.83}, "sites": [["N", "4c", 0.0573, 0, 0.9216], ["N", "4c", 0.1398, 0.8386, 0.2256], ["H", "4c", 0.0324, 0.4769, 0.6855], ["H", "4c", 0.0477, 0.2485, 0.905], ["H", "4c", 0.0489, 0.2031, 0.6667], ["H", "4c", 0.1318, 0.8309, 0.654], ["H", "4c", 0.1353, 0.1694, 0.127], ["H", "4c", 0.1526, 0.5582, 0.679], ["H", "4c", 0.155, 0.0884, 0.6531], ["H", "4c", 0.1767, 0.4758, 0.8838], ["H", "4c", 0.1973, 0.1914, 0.8539], ["Si", "2a", 0, 0.8374, 0], ["C", "4c", 0.054, 0.1532, 0.9924], ["C", "4c", 0.0899, 0.697, 0.8149], ["C", "4c", 0.0924, 0.9845, 0.8081], ["C", "4c", 0.103, 0.8356, 0.7478], ["C", "4c", 0.1154, 0.5438, 0.7622], ["C", "4c", 0.1253, 0.1244, 0.7414], ["C", "4c", 0.2135, 0.8535, 0.381], ["O", "4c", 0.0576, 0.6881, 0.9307], ["S", "4c", 0.1843, 0.3763, 0.4093]], "relaxed_in": "r²SCAN+rVV10", "starting_structure": "a measured one from the Crystallography Open Database"}, "ground_state": {"method": "r²SCAN+rVV10", "program": "dft", "energy_above_hull_meV_per_atom": 208, "magnetic_order": "none"}, "notes_on_the_results": {"notes": ["Without the coupling, neither edge is a threefold level that lies clear of the other bands, so no split-off energy is given.", "Spins at the valence edge: the band's two branches lie 1.6 meV apart. The edge lies 0.077 Å⁻¹ from the zone-boundary point k = (1, 0, −0.5), where time reversal makes them meet, and under 1 meV higher than the band there. Near that point they have no splitting that is linear in k, or one with a coefficient under 0.05 eV Å. The fit gives about 0.029, which is too small to be resolved here.", "Spins at the conduction edge: the band's two branches lie within 1 meV of each other. Near the zone-boundary point k = (0.5, 0.5, −0.5) they have no splitting that is linear in k, or one with a coefficient under 0.05 eV Å."]}, "run_times": {"this_property": ["r²SCAN single point (41 atoms, 24 k-points): 13 s on 4 vCPUs (AMD EPYC).", "r²SCAN single point (41 atoms, 100 k-points): 11 s on 16 vCPUs (AMD EPYC).", "r²SCAN single point with band energies, 2 runs (41 atoms, 24 k-points): 19 s (bands at 49 k-points) and 22 s (bands at 78 k-points) on 16 vCPUs.", "r²SCAN+SOC single point with band energies (41 atoms, 24 k-points, with a search for the band edges over many further k-points): 2.1 min on 16 vCPUs (AMD EPYC).", "Together these used 48 vCPU-minutes."]}}